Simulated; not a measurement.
{"formula": "YCo5", "space_group": "P6/mmm", "property": "surface energy and work function", "of": {"face": "(1 0 -1 1)", "terminations": ["YCo2, with Co at 0.96 Å beneath it as cut", "Co, with Co at 0.48 Å and Co at 0.96 Å beneath it as cut"]}, "method": {"name": "r²SCAN on a slab", "program": "dft", "known_error": "In our r²SCAN tests on four faces of Fe and Ni, work functions were 0.25 to 1.0 eV too low, and Fe's mean surface energy matched measurement; other magnets' are untested."}, "notes": ["The slab was started in the crystal's magnetic order, and no other was tried at the face.", "The surface stress is rough: in our test on one face of a metal, it went from 0.8 to 1.9 N/m with the mesh and the thickness.", "The moments are sizes, for each element's outermost atoms, however deep those lie. Each is within a sphere whose radius is about 0.4 of its atom's shortest bond, so a change in that bond at the face changes the value by that alone.", "The cut breaks 31.4 Co–Co (2.41 to 2.86 Å) and 31.4 Y–Co (2.86 to 3.15 Å) bonds per nm², for the two new faces together.", "The slab's two sides differ, so its energy and stress are their means, and any pair of numbers is in the order of the terminations.", "The slab is bare and stoichiometric. A learned potential (PET-OMat) chose its cut and starting positions, from which r²SCAN relaxed it, with its middle held. A reconstruction may have been missed, and no other thickness was tried.", "The remaining notes are on the crystal's structure and ground state.", "A real form can lie above another if it is made at high pressure or temperature. DFT can also misrank two forms, as r²SCAN puts rutile above anatase, and hcp Co above bcc.", "r²SCAN puts the magnetic metals Cr, Fe and Co too low in energy beside many of their compounds, so one that has been made can seem unstable, most of all where that element is among its competing phases.", "r²SCAN can give a metal moments that are too large, or that the real one lacks, and can choose the wrong order."], "caution": "Some of these results are doubtful; see the notes after them.", "structure": {"cell": {"a": 4.95, "c": 3.893}, "sites": [["Y", "1a", 0, 0, 0], ["Co", "2c", "1/3", "2/3", 0], ["Co", "3g", 0.5, 0, 0.5]], "relaxed_in": "r²SCAN", "starting_structure": "a measured one from the Crystallography Open Database", "slab": {"atoms": 24, "thickness_A": 11.5, "surface_cell": {"a": 4.95, "b": 6.3, "gamma": 66.9}}}, "values": {"mean_surface_energy_J_per_m2": 2.14, "work_function_eV": [3.36, 4.15], "mean_tensile_surface_stress_averaged_over_directions_N_per_m": 1.2, "outer_atoms_move_out_from_slab_middle_A": [{"Y": -0.04, "Co": -0.19}, {"Co": -0.14}], "moment_within_spheres_of_topmost_atoms_μB": [{"Co": 1.91}, {"Co": 2.07}], "their_moment_within_spheres_in_the_crystal_μB": [{"Co": 1.86}, {"Co": 1.83}]}, "ground_state": {"method": "r²SCAN", "program": "dft", "energy_above_hull_meV_per_atom": 24, "magnetic_order": "ferromagnetic"}, "notes_on_the_results": {"notes": ["Those differ slightly, which adds to the error of any difference between the runs, and can by itself fail a check.", "The crystal itself has a stress across the face that comes to 0.5 N/m, so the surface stress may be off by about as much.", "Another cut of this face gives 2.14 J/m², as the mean of its two sides.", "Another cut of this face gives 2.19 J/m².", "The remaining notes are on the crystal's structure and ground state.", "The search of magnetic orders also led to another form, with space group Cmmm and 13.86 Å³ per atom, which is 11 meV per atom lower.", "Another structure of this formula, one built by analogy with a form of LaCo₅, in space group Imma, lies 12 meV per atom below the crystal."]}, "run_times": {"this_property": ["The learned potential PET-OMat, first guess at the structure, which DFT may not use (6 atoms): 8 s on 4 vCPUs (AMD EPYC).", "The learned potential PET-OMat, screening and relaxations of candidate slabs, 3 runs (at most 96 atoms): from 56 s (1 face) to 4.4 min (12 faces) on 16 vCPUs (AMD EPYC), summing to 6.3 min.", "r²SCAN relaxation in a fixed cell, 4 runs (spin-polarised, cell with vacuum): from 3.0 min (18 atoms, 80 k-points, 7 steps) to 31 min (48 atoms, 24 k-points, 12 steps) on 16 vCPUs (Intel Xeon), summing to 62 min.", "r²SCAN single point, 5 runs (spin-polarised): from 2.8 min (18 atoms, 154 k-points, cell with vacuum) to 18 min (48 atoms, 54 k-points, cell with vacuum) on 16 vCPUs (Intel Xeon), summing to 39 min.", "r²SCAN single point, 2 runs (6 atoms, spin-polarised): 4.3 min (2,783 k-points) and 4.6 min (2,464 k-points) on 4 vCPUs (Intel Xeon).", "r²SCAN relaxation in a fixed cell (18 atoms, 64 k-points, spin-polarised, cell with vacuum, 4 steps): 3.4 min on 16 vCPUs (Intel Xeon).", "r²SCAN single point (18 atoms, 121 k-points, spin-polarised, cell with vacuum): 2.4 min on 16 vCPUs (Intel Xeon).", "r²SCAN single point (6 atoms, 2,057 k-points, spin-polarised): 2.0 min on 4 vCPUs (Intel Xeon).", "Together these used 31 vCPU-hours.", "These runs were for 5 cuts of its faces together."]}}